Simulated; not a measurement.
{"formula": "SrGeO3", "space_group": "Pm-3m", "property": "relaxed structure and ground state", "method": {"name": "SCAN", "program": "VASP 6.6.1", "in_general": "The crystal is relaxed with density functional theory in VASP, a plane-wave PAW code, using SCAN, a meta-GGA functional, with spin. DFT starts from a learned potential's guess (PET-MAD or PET-OMat) where that lies near the starting structure, and from the starting structure too where the guess goes far. A few collinear magnetic orders are tried wherever a moment survives, and the relaxation keeps the starting symmetry unless such an order lowers it. All this is at 0 K, for perfectly ordered crystals, without zero-point energy, spin–orbit coupling, a Hubbard U or long-range dispersion forces. VASP gives the energies, forces and stresses, and our own optimiser moves the atoms and the cell, with the stress corrected for the finite cutoff."}, "structure": {"cell": {"a": 3.803}, "sites": [["Sr", "1a", 0, 0, 0], ["Ge", "1b", 0.5, 0.5, 0.5], ["O", "3c", 0, 0.5, 0.5]], "relaxed_in": "SCAN", "starting_structure": "a measured one from the Crystallography Open Database", "before_relaxation": {"space_group": "Pm-3m", "cell": {"a": 3.797}, "sites": [["Sr", "1a", 0, 0, 0], ["Ge", "1b", 0.5, 0.5, 0.5], ["O", "3c", 0, 0.5, 0.5]]}}, "values": {"volume_Å3_per_atom": 11.0, "density_g_per_cm3": 6.29, "formation_energy_eV_per_atom": -2.433, "band_gap_eV": 0.77, "least_direct_gap_eV": 1.54, "magnetic_order": "none"}, "measured": ["Measured at 298 K: a = 3.797 Å (Nakatsuka et al., Journal of Mineralogical and Petrological Sciences 113, 280, 2018; COD 1551299). That crystal was made under high pressure. The relaxed volume is 0.5% larger."], "notes_on_the_results": {"notes": ["Relaxed SrGeO₃: space group Pm-3m, 5 atoms in the primitive cell, 11.00 Å³ per atom, 6.29 g/cm³", "Neighbours: Sr has 12 O at 2.69 Å [SrO₁₂ cuboctahedron]. Ge has 6 O at 1.90 Å [GeO₆ octahedron]. O has 2 Ge at 1.90 Å (180° apart) and 4 Sr at 2.69 Å. The shortest Sr–Ge distance is 3.29 Å, Sr–Sr 3.80 Å and Ge–Ge 3.80 Å.", "Formation energy: −2.433 eV per atom, from fcc Sr (space group Fm-3m, ferromagnetic in SCAN, unlike the real metal), Ge (space group Fd-3m) and O₂ molecules.", "Magnetism: no moments survive from a start with parallel spins.", "Band gap (SCAN): 0.77 eV, indirect, from R to Γ. The least direct gap is 1.54 eV, at Γ."]}, "run_times": {"this_calculation": ["The learned potential PET-MAD, first guess at the structure, which DFT may not use (5 atoms): 11 s on 4 vCPUs (Intel Xeon).", "VASP, SCAN single point, 2 runs (5 atoms): 80 s (5×5×5 k-mesh, spin-polarised, light settings) and 94 s (500 k-points) on 4 vCPUs (AMD EPYC).", "The learned potential PET-OMat, finite-difference Hessian to precondition DFT's relaxation (5 atoms): 8 s on 4 vCPUs (AMD EPYC).", "VASP, SCAN relaxation (5 atoms, 256 k-points, 3 steps): 3.7 min on 4 vCPUs (AMD EPYC).", "VASP, SCAN single point with band energies (5 atoms, 500 k-points, bands at 90 k-points): 3.5 min on 4 vCPUs (AMD EPYC).", "Together these used 42 vCPU-minutes."]}}